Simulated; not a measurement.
{"formula": "Mg2GeSiN4", "space_group": "Pmn2_1", "property": "point defect", "of": {"defect": "Si on Ge's site"}, "method": {"name": "HSE06 supercell at one k-point, with the atoms held where r²SCAN left them after a search in PBEsol, and corrected for its size", "program": "VASP 6.6.1, with our DFT code for the band gap and the permittivities, and pydefect 0.10.1 for the correction", "known_error": "This sort of defect wasn't checked systematically, but donors' levels deeper than 0.1 eV were 0.3 eV from measured ones on average, and anion vacancies' 0.5 eV."}, "notes": ["Charges from +2 to −2 were calculated, in a supercell of 64 atoms whose images lie 9.8 Å apart. There, at one mean-value k-point, away from Γ, VASP relaxed 17 defect structures with PBEsol, and then, with r²SCAN, the best at each charge that the defect held. A relaxation stops, often at its first step in the second functional, once it is predicted to gain under 4 meV more in the first or 8 meV in the second, and that gain is counted. One that runs out of steps may have up to 50 meV left. The size correction (after Kumagai and Oba) uses a static permittivity of 7.2 to 9.1 by axis.", "An electron that might trap itself beside it wasn't sought. Only the nearest neighbours are listed, so longer bonds may be left out.", "The remaining notes are on the crystal's structure and ground state.", "The gap in r²SCAN is typically 20 to 30% too narrow, by our tests."], "caution": "Some of these results are doubtful; see the notes after them.", "values": {"host_band_gap_eV": 3.97, "stable_charges": null, "transition_levels": [{"charges": "+1/0", "above_valence_band_eV": null, "below_conduction_band_eV": null}]}, "structure": {"cell": {"a": 6.137, "b": 5.701, "c": 5.083}, "sites": [["Mg", "4b", 0.2497, 0.1688, 0], ["Ge", "2a", 0, 0.3494, 0.4904], ["Si", "2a", 0, 0.657, 0.99], ["N", "2a", 0, 0.377, 0.1261], ["N", "2a", 0, 0.6393, 0.6487], ["N", "4b", 0.2395, 0.8121, 0.0858]], "relaxed_in": "r²SCAN", "starting_structure": "a calculated one from the Alexandria database"}, "ground_state": {"method": "r²SCAN", "program": "our DFT code", "energy_above_hull_meV_per_atom": 55, "magnetic_order": "none"}, "notes_on_the_results": {"notes": ["VASP then ran HSE06 on two of the defect's structures and on the perfect cell, with the atoms held. Those are the states that were stable in r²SCAN or might become so, and the hybrid hasn't tested any other charge. The valence-band top is the perfect cell's highest level, moved by r²SCAN's step from its k-point to the true top, and the gap of 4.0 eV is HSE06's by our DFT code.", "The study in r²SCAN has these doubts. A hole traps itself beside it by 0.28 eV, and in the perfect crystal by perhaps 0.25 eV, so the defect hardly binds it, and the energy and levels at a charge of +1 aren't counted. The hybrid ran only on its structures, so a level beside a charge of +1 isn't settled here either.", "As the Fermi level rises through the gap, the defect's charge seems to go from +1 to 0. (+1/0) isn't settled, and came out 0.04 eV above the valence-band top and 3.93 eV below the conduction-band bottom. No negative state was found to be stable in the gap.", "Counting from the valence-band top, the study from r²SCAN's energies, in the same gap, has (+1/0) at 0.28 eV. That study's energy at a charge of +1 isn't plain r²SCAN's, whose self-interaction tends to spread a carrier. The trapped hole's energy is taken from its orbital, as calculated in the same structure without that carrier. Not all of that study's levels are settled.", "At a charge of 0, it has 4 N at 1.74 to 1.80 Å, where Ge had 4 N at 1.84 to 1.91 Å. At a charge of +1, with one unpaired electron and 68% of the atoms' spin on three N, it has 4 N at 1.74 to 1.79 Å, where Ge had 4 N at 1.84 to 1.91 Å.", "HSE06 often makes so wide a gap too narrow, by a few tenths of an eV or, in the widest, by over 2 eV, so levels may lie further from one edge or both than is given, and one just inside the true gap may be missed."]}, "run_times": {"this_property": ["Our DFT code, r²SCAN single point (16 atoms, 54 k-points): 10 s on 4 vCPUs (Intel Xeon 6975P-C).", "Our DFT code, HSE06 single point (16 atoms, 36 k-points): 36 s on 16 vCPUs (Intel Xeon).", "Our DFT code, r²SCAN single point with band energies (16 atoms, 108 k-points, bands at 4 k-points): 10 s on 4 vCPUs (AMD EPYC 9R45).", "Our DFT code, r²SCAN DFPT Γ-point phonons, permittivity and Born charges with their ground state (16 atoms, 54 k-points, further k-points of its own for the field's response): 78 s on 4 vCPUs (AMD EPYC 9R45).", "pydefect, finite-size charge corrections, 18 runs: 2 to 4 s each on 4 vCPUs (AMD EPYC), summing to 47 s.", "Its runs, timed or not, include those on the perfect crystal, and the semilocal search for the defect's structures."]}}